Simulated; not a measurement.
{"formula": "Ca5Te4Se", "space_group": "Immm", "property": "phonon spectrum", "method": {"name": "harmonic phonons by finite displacements in r²SCAN+rVV10", "program": "The DFT code for the forces and phonopy 4.13 for the interpolation, with our own scripts for the force constants and sums", "known_error": "In our tests of r²SCAN on insulators without moments, the highest optical frequency at Γ, without any longitudinal shift, was typically 1.3% from the measured one (91 crystals) and the entropy at 298 K 1.2% (62), with nine in ten within about 6 and 4%, but one soft polar mode was 30% too low."}, "notes": ["The force constants are from frozen waves at 5 distinct wavevectors, on a superlattice that is at least 8 Å across.", "The LO–TO splitting is from Born charges and ε∞ found by perturbation theory with r²SCAN.", "The optical frequencies at Γ are without the shift of the longitudinal modes.", "On a superlattice under 10 Å across the displacements may be off by 5% or more, since it has few of the long waves on which they rest.", "The sums over the modes are given whether or not the crystal survives to each temperature, and leave out anharmonicity and thermal expansion.", "An instability between the calculated wavevectors could be missed, as could a weak one to a uniform strain.", "The Debye temperature is that of a Debye spectrum with the same mean frequency, and can lie far from the usual one, which rests on the sound waves.", "The dispersion's lines are in the reciprocal axes of the conventional cell, and run from Γ up to the wave that doubles the primitive cell. A point with * is interpolated, which is least sure for the lowest branches, and can make a real mode imaginary. At ζ = 0 the longitudinal modes have their shift for that direction. On a superlattice under 10 Å across, a low mode with * can be off by half or more, as one was in our test of HfVGe.", "Wavevectors q are in the reciprocal axes of the conventional cell.", "The values leave out spin–orbit coupling.", "The remaining notes are on the crystal's structure and ground state.", "The gap in r²SCAN+rVV10 is typically 20 to 30% too narrow, by our tests.", "With spin–orbit coupling a gap in r²SCAN+rVV10 is usually too narrow, so it needn't be nearer the real one than the gap without."], "structure": {"cell": {"a": 4.417, "b": 6.276, "c": 22.169}, "sites": [["Ca", "2a", 0, 0, 0], ["Ca", "4i", 0, 0, 0.2018], ["Ca", "4i", 0, 0, 0.4077], ["Te", "4j", 0.5, 0, 0.0995], ["Te", "4j", 0.5, 0, 0.3034], ["Se", "2d", 0.5, 0, 0.5]], "relaxed_in": "r²SCAN+rVV10", "starting_structure": "a calculated one from the Alexandria database"}, "values": {"has_imaginary_modes": false, "highest_frequency_cm-1": 238, "optical_frequencies_at_gamma_cm-1": [58, 60, 69, 77, 82, 85, 86, 89, 90, 97, 105, 110, 112, 138, 153, 159, 163, 163, 178, 181, 181, 184, 185, 187, 187, 209, 223], "highest_longitudinal_frequency_at_gamma_cm-1": 238, "frequencies_at_zone_boundary_cm-1": {"q = (0, 0, 1)": [32, 34, 45, 47, 59, 61, 61, 66, 74, 78, 93, 97, 99, 110, 114, 123, 137, 152, 159, 162, 171, 177, 182, 184, 186, 187, 194, 195, 224, 237], "q = (0, 1/2, 1/2)": [51, 54, 55, 59, 75, 83, 85, 89, 96, 97, 104, 107, 110, 113, 120, 125, 138, 155, 157, 158, 159, 163, 165, 169, 182, 197, 203, 223, 225, 236], "q = (1/2, 0, 1/2)": [60, 62, 62, 64, 68, 73, 78, 84, 89, 93, 95, 96, 109, 110, 114, 127, 141, 157, 164, 167, 168, 179, 180, 181, 183, 185, 185, 187, 195, 211], "q = (1/2, 1/2, 0)": [77, 79, 82, 84, 89, 90, 92, 95, 99, 106, 107, 110, 110, 111, 116, 132, 141, 155, 159, 161, 162, 166, 168, 170, 182, 186, 186, 210, 213, 236]}, "dispersion_cm-1": {"(ζ, 0, 0)": {"ζ = 0": [0, 0, 0, 58, 60, 69, 77, 82, 85, 86, 90, 90, 97, 105, 110, 112, 138, 153, 163, 163, 172, 178, 181, 184, 185, 187, 187, 209, 223, 233], "ζ = 1/2*": [60, 61, 64, 65, 67, 67, 84, 86, 87, 90, 92, 98, 109, 110, 114, 128, 139, 160, 161, 165, 169, 180, 181, 181, 183, 185, 185, 188, 193, 212], "ζ = 1": [32, 34, 45, 47, 59, 61, 61, 66, 74, 78, 93, 97, 99, 110, 114, 123, 137, 152, 159, 162, 171, 177, 182, 184, 186, 187, 194, 195, 224, 237]}, "(0, ζ, 0)": {"ζ = 0": [0, 0, 0, 58, 60, 69, 77, 82, 85, 86, 89, 90, 98, 105, 112, 123, 138, 153, 159, 163, 163, 181, 181, 184, 184, 185, 187, 209, 223, 235], "ζ = 1/2*": [48, 48, 61, 68, 72, 77, 89, 90, 94, 96, 104, 107, 109, 116, 121, 123, 139, 153, 156, 160, 161, 162, 162, 172, 182, 191, 213, 214, 228, 236], "ζ = 1": [32, 34, 45, 47, 59, 61, 61, 66, 74, 78, 93, 97, 99, 110, 114, 123, 137, 152, 159, 162, 171, 177, 182, 184, 186, 187, 194, 195, 224, 237]}, "(0, 0, ζ)": {"ζ = 0": [0, 0, 0, 58, 60, 69, 77, 82, 85, 86, 89, 90, 97, 105, 110, 112, 138, 153, 159, 163, 178, 180, 181, 181, 184, 187, 187, 209, 218, 238], "ζ = 1/2*": [17, 24, 32, 47, 64, 67, 69, 70, 81, 87, 87, 97, 97, 107, 110, 120, 137, 154, 157, 163, 174, 178, 182, 184, 186, 187, 187, 203, 222, 238], "ζ = 1": [32, 34, 45, 47, 59, 61, 61, 66, 74, 78, 93, 97, 99, 110, 114, 123, 137, 152, 159, 162, 171, 177, 182, 184, 186, 187, 194, 195, 224, 237]}}, "density_of_states": {"bin_width_cm-1": 20, "percent_of_modes": [0, 1, 4, 14, 18, 14, 3, 9, 17, 11, 5, 4]}, "mean_frequency_cm-1": 131, "mean_frequency_by_element_cm-1": {"Ca": 162, "Te": 96, "Se": 113}, "debye_temperature_of_the_mean_frequency_K": 251, "widest_gap_cm-1": 0, "zero_point_energy_meV_per_atom": 24.3, "vibrational_free_energy_meV_per_atom": {"50 K": 24, "100 K": 18, "200 K": -6, "298 K": -41, "600 K": -193, "1000 K": -454}, "vibrational_entropy_J_per_K_mol_atoms": {"50 K": 5.1, "100 K": 15.0, "200 K": 29.7, "298 K": 39.1, "600 K": 56.2, "1000 K": 68.8}, "isochoric_heat_capacity_J_per_K_mol_atoms": {"50 K": 9.9, "100 K": 18.5, "200 K": 23.0, "298 K": 24.0, "600 K": 24.7, "1000 K": 24.9}, "isochoric_specific_heat_at_298_K_J_per_g_K": 0.304, "mean_on_site_force_constant_N_per_m": {"Ca": 67, "Te": 79, "Se": 64}, "rms_displacement_along_one_axis_at_298_K_Å": {"Ca": 0.107, "Te": 0.097, "Se": 0.101}, "rms_displacement_along_one_axis_at_0_K_Å": {"Ca": 0.054, "Te": 0.04, "Se": 0.046}, "rms_displacement_by_axis_at_298_K_Å": {"Ca": {"a": 0.106, "b": 0.11, "c": 0.106}, "Te": {"a": 0.098, "b": 0.096, "c": 0.097}, "Se": {"a": 0.096, "b": 0.108, "c": 0.098}}}, "ground_state": {"method": "r²SCAN+rVV10", "program": "dft", "energy_above_hull_meV_per_atom": 17, "magnetic_order": "none"}, "notes_on_the_results": {"notes": ["The zone's boundary is listed only where a wave doubles the cell. The softest mode there has 77% of its kinetic energy on Te and 23% on Ca, and moves the atoms mostly along b.", "The spectrum has no gap wider than 6 cm⁻¹."]}, "run_times": {"this_property": ["r²SCAN+rVV10 single point (10 atoms, 120 k-points): 21 s on 4 vCPUs (AMD EPYC).", "r²SCAN+rVV10 single point, 48 runs: from 12 s (10 atoms, 120 k-points) to 33 s (20 atoms, 60 k-points) on 16 vCPUs, summing to 18 min.", "r²SCAN DFPT permittivity and Born charges with their ground state (10 atoms, 64 k-points, further k-points of its own for the field's response): 43 s on 16 vCPUs (AMD EPYC).", "phonopy, phonon spectrum and thermal properties from given force constants (10 atoms): 2 s on 4 vCPUs (AMD EPYC).", "phonopy, phonon density of states from given force constants (10 atoms): 2 s on 4 vCPUs (AMD EPYC).", "phonopy, phonon dispersion from given force constants (10 atoms): 1 s on 4 vCPUs (AMD EPYC).", "Together these used 5.1 vCPU-hours."]}}